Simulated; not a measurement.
{"formula": "Ru2Te3Se", "space_group": "Pm", "property": "band gap", "method": {"name": "HSE06, without phonons or spin–orbit coupling, but for the values that name the coupling", "program": "dft", "known_error": "In our tests HSE06 closed several narrow gaps, of up to 0.3 eV, and an optical one of 0.75 eV. A zero can also be false where the real crystal has a lower symmetry."}, "notes": ["The calculation keeps the crystal's symmetry, so it could miss a gap that needs orbitals or charges to order, or atoms to pair."], "values": {"band_gap_eV": 0.0, "band_gap_with_spin_orbit_eV": 0.0}, "structure": {"cell": {"a": 5.985, "b": 3.77, "c": 6.143, "beta": 91.72}, "sites": [["Ru", "1a", 0, 0, 0], ["Ru", "1b", 0.0022, 0.5, 0.6126], ["Te", "1a", 0.2989, 0, 0.7145], ["Te", "1a", 0.7843, 0, 0.3844], ["Te", "1b", 0.2227, 0.5, 0.2232], ["Se", "1b", 0.7375, 0.5, 0.8963]], "relaxed_in": "r²SCAN+rVV10", "starting_structure": "a calculated one from the Open Quantum Materials Database"}, "ground_state": {"method": "r²SCAN+rVV10", "program": "dft", "energy_above_hull_meV_per_atom": 141, "band_gap_eV": 0.0, "band_gap_with_spin_orbit_eV": 0.0, "magnetic_order": "none"}, "notes_on_the_results": {"notes": ["When HSE06 is made self-consistent with spin–orbit coupling, there is still no gap."]}, "run_times": {"this_property": ["HSE06 single point with band energies (6 atoms, 147 k-points, bands at 8 k-points): 34 s on 16 vCPUs (AMD EPYC).", "HSE06 single point (6 atoms, 147 k-points): 25 s on 16 vCPUs (AMD EPYC).", "r²SCAN+SOC single point with band energies (6 atoms, 192 k-points, with a search for the band edges over many further k-points): 18 s on 16 vCPUs (AMD EPYC).", "HSE06+SOC single point with band energies (6 atoms, 147 k-points, bands at 4 k-points): 3.9 min on 16 vCPUs (AMD EPYC).", "r²SCAN single point, 2 runs (6 atoms): 8 s (72 k-points) and 36 s (648 k-points) on 4 vCPUs (AMD EPYC).", "r²SCAN single point with band energies (6 atoms, 320 k-points, bands at 437 k-points): 15 s on 16 vCPUs (AMD EPYC).", "Together these used 89 vCPU-minutes."]}}